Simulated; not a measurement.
{"formula": "NaGd(SO4)2·H2O", "space_group": "P3_221", "property": "phonon spectrum", "method": {"name": "harmonic phonons by finite displacements in r²SCAN", "program": "Our DFT code for the forces and phonopy 4.13 for the interpolation, with our own scripts for the force constants and sums", "known_error": "In our tests of r²SCAN, 11 of 136 crystals with a measured structure had an imaginary mode, and in 7 crystals whose lowest mode was at 20i to 73i cm⁻¹, VASP's lay within 9 cm⁻¹ of it."}, "notes": ["The force constants are from frozen waves at 4 distinct wavevectors, on a superlattice that is at least 13 Å across.", "The LO–TO splitting is from Born charges and ε∞ found by perturbation theory in our DFT code with PBEsol, on the crystal as relaxed in PBEsol, so the longitudinal modes and the highest frequency are less sure than the rest.", "The optical frequencies at Γ are without the shift of the longitudinal modes.", "The zone's boundary is listed only where a wave doubles the cell.", "The dispersion's lines are in the reciprocal axes of the conventional cell, and run from Γ up to the wave that doubles the primitive cell. A point with * is interpolated, which is least sure for the lowest branches, and can make a real mode imaginary. At ζ = 0 the longitudinal modes have their shift for that direction. Only the lowest and the highest modes are listed, and … stands for the rest.", "A negative frequency is an imaginary one.", "The remaining notes are on the crystal's structure and ground state.", "The gap in r²SCAN is typically 20 to 30% too narrow, by our tests.", "r²SCAN can choose the wrong magnetic order, or give one to a crystal that really has none."], "caution": "Some of these results are doubtful; see the notes after them.", "structure": {"cell": {"a": 6.894, "c": 12.746}, "sites": [["Na", "3a", 0.4731, 0, "2/3"], ["Gd", "3b", 0.4364, 0, "1/6"], ["H", "6c", 0.0464, 0.9511, 0.459], ["S", "6c", 0.0135, 0.4563, 0.5915], ["O", "3b", 0.0852, 0, "1/6"], ["O", "6c", 0.1253, 0.6203, 0.1506], ["O", "6c", 0.1274, 0.3865, 0.0073], ["O", "6c", 0.1332, 0.6467, 0.6646], ["O", "6c", 0.1703, 0.4125, 0.5309]], "relaxed_in": "r²SCAN", "starting_structure": "a measured one from the Crystallography Open Database"}, "values": {"has_imaginary_modes": true, "most_imaginary_frequency_cm-1": -152, "most_imaginary_at": "M", "highest_frequency_cm-1": 3801, "optical_frequencies_at_gamma_cm-1": [-151, -112, -112, 51, 55, 55, 67, 74, 74, 80, 102, 104, 104, 106, 115, 115, 122, 122, 129, 129, 131, 141, 141, 141, 142, 142, 153, 153, 153, 153, 162, 162, 167, 167, 177, 180, 180, 184, 187, 187, 191, 194, 194, 200, 200, 201, 207, 213, 213, 222, 222, 225, 229, 229, 231, 231, 231, 312, 312, 313, 333, 337, 337, 395, 395, 404, 417, 419, 419, 435, 435, 438, 442, 455, 455, 479, 482, 482, 492, 501, 501, 584, 584, 584, 596, 597, 597, 606, 606, 609, 611, 615, 615, 647, 657, 657, 666, 669, 669, 1003, 1003, 1005, 1005, 1006, 1010, 1094, 1094, 1094, 1099, 1100, 1100, 1112, 1126, 1129, 1129, 1135, 1135, 1138, 1159, 1161, 1161, 1222, 1222, 1599, 1599, 1605, 3723, 3725, 3725, 3795, 3797, 3797], "highest_longitudinal_frequency_at_gamma_cm-1": 3801, "frequencies_at_zone_boundary_cm-1": {"M": [-152, -119, -115, 33, 49, 63, 67, 72, 73, 84, 86, 88, 101, 104, 110, 112, 115, 118, 119, 123, 128, 130, 132, 139, 140, 144, 145, 149, 151, 155, 159, 162, 164, 165, 168, 169, 172, 174, 174, 181, 182, 187, 188, 193, 193, 197, 198, 201, 204, 206, 208, 210, 215, 218, 219, 220, 226, 227, 229, 232, 309, 310, 314, 335, 338, 344, 391, 394, 401, 419, 422, 428, 431, 432, 433, 439, 462, 464, 479, 484, 488, 488, 494, 500, 584, 592, 595, 597, 598, 603, 604, 606, 607, 607, 612, 618, 651, 655, 658, 662, 664, 667, 1003, 1004, 1005, 1005, 1006, 1007, 1085, 1090, 1094, 1101, 1102, 1111, 1119, 1120, 1127, 1134, 1145, 1150, 1150, 1152, 1167, 1185, 1217, 1229, 1599, 1601, 1607, 3724, 3728, 3730, 3796, 3797, 3799], "L": [-141, -140, -105, 40, 47, 62, 71, 74, 76, 80, 80, 90, 96, 110, 112, 114, 119, 123, 123, 124, 126, 128, 135, 135, 138, 142, 146, 146, 151, 156, 156, 161, 162, 164, 165, 169, 174, 175, 177, 181, 181, 183, 186, 189, 191, 197, 197, 203, 203, 207, 209, 210, 213, 219, 220, 222, 224, 227, 232, 236, 308, 312, 313, 335, 339, 344, 390, 397, 398, 423, 425, 426, 428, 432, 433, 445, 448, 469, 480, 482, 486, 493, 494, 498, 584, 591, 595, 597, 598, 602, 603, 606, 606, 608, 615, 615, 654, 657, 658, 662, 663, 665, 1003, 1004, 1005, 1005, 1007, 1007, 1085, 1091, 1095, 1100, 1101, 1111, 1121, 1125, 1128, 1131, 1135, 1141, 1152, 1152, 1172, 1195, 1214, 1229, 1597, 1605, 1605, 3725, 3725, 3731, 3796, 3798, 3798], "A": [-132, -132, -98, 35, 35, 35, 39, 55, 55, 67, 67, 68, 91, 91, 97, 111, 111, 114, 120, 120, 126, 126, 129, 129, 137, 137, 143, 143, 147, 147, 152, 153, 153, 161, 167, 167, 176, 176, 183, 183, 184, 186, 186, 192, 195, 199, 199, 204, 210, 212, 212, 212, 222, 222, 224, 231, 231, 233, 253, 253, 312, 313, 313, 335, 342, 342, 391, 405, 405, 414, 414, 422, 433, 439, 439, 447, 447, 458, 479, 479, 486, 499, 499, 499, 583, 583, 585, 593, 597, 597, 607, 607, 611, 613, 613, 613, 655, 662, 662, 668, 669, 669, 1003, 1003, 1005, 1005, 1009, 1009, 1094, 1094, 1096, 1097, 1100, 1100, 1122, 1122, 1132, 1132, 1139, 1139, 1144, 1144, 1173, 1215, 1231, 1231, 1597, 1603, 1603, 3724, 3724, 3726, 3797, 3798, 3798]}, "dispersion_cm-1": {"(ζ, 0, 0)": {"ζ = 0": [-151, -112, -112, 0, 0, 0, 51, 55, 55, 67, 74, 77, 80, 102, 104, 104, 106, 115, "…", 3725, 3729, 3795, 3797, 3801], "ζ = 1/4*": [-152, -116, -114, 30, 40, 48, 60, 65, 67, 72, 77, 82, 90, 101, 105, "…", 3726, 3730, 3795, 3797, 3800], "ζ = 5/12*": [-152, -119, -114, 33, 48, 61, 64, 72, 73, 81, 85, 89, 100, 103, 108, "…", 3728, 3730, 3796, 3797, 3799], "ζ = 1/2": [-152, -119, -115, 33, 49, 63, 67, 72, 73, 84, 86, 88, 101, 104, 110, "…", 3728, 3730, 3796, 3797, 3799]}, "(ζ, ζ, 0)": {"ζ = 0": [-151, -112, -112, 0, 0, 0, 51, 55, 55, 67, 74, 77, 80, 102, 104, 104, 106, 115, "…", 3725, 3729, 3795, 3797, 3801], "ζ = 1/3*": [-152, -117, -117, 48, 48, 71, 71, 74, 74, 86, 86, 89, 104, 107, 107, 112, 114, 114, 124, 124, 127, 132, 132, "…", 1607, 3724, 3729, 3729, 3796, 3798, 3798], "ζ = 1/2": [-152, -119, -115, 33, 49, 63, 67, 72, 73, 84, 86, 88, 101, 104, 110, "…", 3728, 3730, 3796, 3797, 3799]}, "(0, 0, ζ)": {"ζ = 0": [-141, -112, -112, 0, 0, 0, 55, 55, 55, 67, 74, 74, 80, 104, 104, 106, 106, 115, 115, 122, 122, 129, 129, 131, "…", 1605, 3723, 3725, 3725, 3797, 3797, 3799], "ζ = 1/4*": [-139, -123, -103, 18, 18, 34, 50, 50, 55, 63, 69, 76, 83, 98, 103, "…", 3724, 3726, 3797, 3798, 3798], "ζ = 1/2": [-132, -132, -98, 35, 35, 35, 39, 55, 55, 67, 67, 68, 91, 91, 97, 111, 111, 114, 120, 120, 126, 126, 129, 129, "…", 1603, 1603, 3724, 3724, 3726, 3797, 3798, 3798]}}, "density_of_states": {"bin_width_cm-1": 200, "percent_of_modes": [33, 15, 16, 9, 0, 16, 2, 1, 1, 0, 0, 0, 0, 0, 0, 0, 0, 0, 4, 0], "percent_imaginary": 2.2}, "mean_frequency_cm-1": null, "zero_point_energy_meV_per_atom": null, "vibrational_entropy_J_per_K_mol_atoms": null, "isochoric_heat_capacity_J_per_K_mol_atoms": null}, "ground_state": {"method": "r²SCAN", "program": "our DFT code", "energy_above_hull_meV_per_atom": 0, "magnetic_order": "ferromagnetic", "kind_of_order_is_decided_in_this_method": false}, "notes_on_the_results": {"notes": ["There are imaginary modes at 4 of the 4 wavevectors that were calculated. The lowest calculated mode is 152i cm⁻¹ at M. It has 50% of its kinetic energy on H and 47% on O. H moves furthest. So the crystal would distort at 0 K, unless zero-point motion prevents it. Heat can make such a structure stable, which harmonic phonons can't show.", "The sums over the modes don't count as values, since they need every mode to be real. With every imaginary mode, which is 2.2% of all, taken as a real one of the same size, the sums over the zone give a mean frequency of 624 cm⁻¹, a zero-point energy of 116.0 meV per atom, and at 298 K an entropy of 18.6 and a heat capacity of 16.0 J/(K·mol of atoms). The lowest gap in the spectrum runs from 262 to 308 cm⁻¹.", "The forces are those of its calculated ferromagnetic order at 0 K.", "The remaining notes are on the crystal's structure and ground state.", "The magnetic order is undecided, since the lowest states are too close to rank with confidence."]}, "run_times": {"this_property": ["Our DFT code, r²SCAN single point, 211 runs (spin-polarised): from 20 s (45 atoms, 24 k-points) to 88 s (90 atoms, 12 k-points) on 16 vCPUs (AMD EPYC), summing to 3.3 h.", "Our DFT code, PBEsol single point (45 atoms, 36 k-points, spin-polarised): 44 s on 4 vCPUs (AMD EPYC).", "Our DFT code, PBEsol single point (45 atoms, 108 k-points, spin-polarised): 25 s on 16 vCPUs (AMD EPYC).", "Our DFT code, PBEsol relaxation (45 atoms, 36 k-points, spin-polarised, 6 steps): 23 s on 16 vCPUs (AMD EPYC).", "Our DFT code, PBEsol single point with band energies, 2 runs (45 atoms, 108 k-points, spin-polarised): 49 s (bands at 24 k-points) and 61 s (bands at 30 k-points) on 16 vCPUs (AMD EPYC).", "Our DFT code, PBEsol DFPT permittivity and Born charges with their ground state (45 atoms, 36 k-points, further k-points of its own for the field's response, spin-polarised): 75 s on 16 vCPUs (AMD EPYC).", "phonopy, phonon spectrum and thermal properties from given force constants (45 atoms): 15 s on 4 vCPUs (AMD EPYC).", "phonopy, phonon density of states from given force constants (45 atoms): 6 s on 4 vCPUs (AMD EPYC).", "phonopy, phonon dispersion from given force constants (45 atoms): 3 s on 4 vCPUs (AMD EPYC).", "Together these used 53 vCPU-hours."]}}